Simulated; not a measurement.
{"formula": "KCeGeSe4", "space_group": "P2_1", "property": "surface energy and band edges", "of": {"face": "(0 1 1)", "terminations": ["Se, with K at 0.51 Å beneath it as cut", "K, with Se at 0.17 Å, Se at 0.32 Å and Se at 0.50 Å beneath it as cut"]}, "method": {"name": "r²SCAN+rVV10 on a slab", "program": "dft"}, "notes": ["The cut breaks 7.9 K–Se (3.32 to 3.87 Å) and 4.0 Ce–Se (3.07 to 3.15 Å) bonds per nm², for the two new faces together.", "The slab's two sides differ, so its energy and stress are their means, and any pair of numbers is in the order of the terminations.", "The slab is bare and stoichiometric. A learned potential (PET-OMat) chose its cut.", "The remaining notes are on the crystal's structure and ground state.", "r²SCAN leaves the 4f electron of trivalent Ce at the Fermi level, which can make an insulator a metal. A partly filled 4f shell has several states in r²SCAN, and a calculation can end in one that is up to 0.1 eV per atom above the lowest.", "r²SCAN+rVV10 can choose the wrong magnetic order, or give one to a crystal that really has none."], "caution": "Some of these results are doubtful; see the notes after them.", "values": {"mean_surface_energy_J_per_m2": null, "ionisation_energy_eV": null, "electron_affinity_eV": null}, "structure": {"cell": {"a": 6.866, "b": 7.031, "c": 8.885, "beta": 107.93}, "sites": [["K", "2a", 0.2461, 0, 0.4381], ["Ce", "2a", 0.2659, 0.0106, 0.9431], ["Ge", "2a", 0.2838, 0.4752, 0.1841], ["Se", "2a", 0.0779, 0.4228, 0.9208], ["Se", "2a", 0.0865, 0.4723, 0.3549], ["Se", "2a", 0.4678, 0.732, 0.7656], ["Se", "2a", 0.4886, 0.75, 0.22]], "relaxed_in": "r²SCAN+rVV10", "starting_structure": "a calculated one from the Materials Project", "slab": {"atoms": 42, "thickness_A": 16.2, "surface_cell": {"a": 6.87, "b": 11.33, "gamma": 76.0}}}, "ground_state": {"method": "r²SCAN+rVV10", "program": "dft", "energy_above_hull_meV_per_atom": 0, "magnetic_order": "ferromagnetic", "kind_of_order_is_decided_in_this_method": false}, "notes_on_the_results": {"notes": ["Those differ slightly, which adds to the error of any difference between the runs, and can by itself fail a check.", "As cut, the slab has an electric field inside, from a polar cut or from charge that passes between its sides, and it wasn't relaxed. Another termination of this face needn't have one. Such a field tilts a slab's levels, and makes its energy depend on its thickness. So its figures are unreliable, and none is given as a value.", "The remaining notes are on the crystal's structure and ground state.", "The magnetic order is undecided, since the lowest states are too close to rank with confidence.", "Beside the open 4f shell of trivalent Ce, the gap in r²SCAN+rVV10 usually opens at the 4f levels, and one of this size was typically a third of HSE06's in our tests."], "on_the_method": {"known_error": "None applies, since it gives no value."}}, "run_times": {"this_property": ["The learned potential PET-OMat, first guess at the structure, which DFT may not use (14 atoms): 16 s on 4 vCPUs (Intel Xeon).", "The learned potential PET-OMat, screening and relaxations of candidate slabs, 5 runs (at most 96 atoms): from 76 s (1 face) to 6.6 min (13 faces) on 16 vCPUs, summing to 13 min.", "r²SCAN+rVV10 relaxation in a fixed cell, with its SCF unconverged, 4 runs (spin-polarised, cell with vacuum): from 22 min (28 atoms, 12 k-points) to 46 min (42 atoms, 16 k-points) on 16 vCPUs (Intel Xeon), summing to 2.4 h.", "r²SCAN+rVV10 relaxation in a fixed cell, with its SCF unconverged, 3 runs (70 atoms, 4 k-points, spin-polarised, cell with vacuum): 35 min to 1.7 h each on 32 vCPUs (Intel Xeon), summing to 4.0 h.", "r²SCAN+rVV10 relaxation in a fixed cell, 4 runs (spin-polarised, cell with vacuum): from 27 min (28 atoms, 16 k-points, 4 steps) to 98 min (42 atoms, 12 k-points, 6 steps) on 32 vCPUs (Intel Xeon), summing to 4.0 h.", "r²SCAN+rVV10 single point, 7 runs (spin-polarised): from 7.5 min (14 atoms, 72 k-points) to 43 min (28 atoms, 20 k-points, cell with vacuum) on 16 vCPUs (Intel Xeon), summing to 2.4 h.", "r²SCAN+rVV10 single point, 3 runs (spin-polarised): from 32 min (14 atoms, 560 k-points) to 56 min (42 atoms, 20 k-points, cell with vacuum) on 32 vCPUs (Intel Xeon), summing to 2.0 h.", "r²SCAN+rVV10 single point, with its SCF unconverged, 3 runs (spin-polarised): from 40 min (14 atoms, 560 k-points) to 44 min (42 atoms, 12 k-points, cell with vacuum) on 16 vCPUs (Intel Xeon), summing to 2.1 h.", "r²SCAN+rVV10 single point with band energies, with its SCF unconverged, 2 runs (42 atoms, spin-polarised, cell with vacuum): 31 min (12 k-points, bands at 14 k-points) and 45 min (20 k-points, bands at 16 k-points) on 16 vCPUs (Intel Xeon).", "r²SCAN+rVV10 single point with band energies, 2 runs (42 atoms, spin-polarised, cell with vacuum): 25 min (12 k-points, bands at 14 k-points) and 53 min (20 k-points, bands at 16 k-points) on 32 vCPUs (Intel Xeon).", "r²SCAN+rVV10 single point with band energies (14 atoms, 3×3×3 k-mesh, bands at 1 k-point, spin-polarised): 15 min on 4 vCPUs (Intel Xeon).", "r²SCAN+rVV10 single point with band energies (14 atoms, 54 k-points, bands at 1 k-point, spin-polarised): 7.1 min on 16 vCPUs (Intel Xeon).", "HSE06 single point with band energies, with its SCF unconverged, 2 runs (14 atoms, 3×3×3 k-mesh, bands at 3 k-points, spin-polarised): 2.1 to 4.2 min each on 16 vCPUs (Intel Xeon).", "PBEsol+U single point, 2 runs (14 atoms, 6 k-points, spin-polarised): 17 s to 4.0 min each on 4 vCPUs (AMD EPYC).", "PBEsol+U search for the lowest filling of the orbitals (14 atoms, 6 k-points, spin-polarised, light settings): 61 s on 4 vCPUs (AMD EPYC).", "HSE06 single point with band energies (14 atoms, 3×3×3 k-mesh, bands at 3 k-points, spin-polarised): 22 min on 16 vCPUs (AMD EPYC).", "HSE06 single point, with its SCF unconverged, 4 runs (28 atoms, spin-polarised, cell with vacuum): from 10 min (9 k-points) to 22 min (6 k-points) on 16 vCPUs (Intel Xeon), summing to 64 min.", "r²SCAN+rVV10 single point, 8 runs (spin-polarised): from 93 s (14 atoms, 105 k-points) to 19 min (42 atoms, 56 k-points, cell with vacuum) on 16 vCPUs, summing to 68 min.", "r²SCAN+rVV10 relaxation in a fixed cell, out of memory, 2 runs (70 atoms, 4 k-points, spin-polarised, cell with vacuum): 3 s each on 32 vCPUs (Intel Xeon).", "r²SCAN+rVV10 relaxation in a fixed cell, unfinished (70 atoms, 4 k-points, spin-polarised, cell with vacuum): 5.0 h on 32 vCPUs (Intel Xeon).", "Together these used 702 vCPU-hours.", "These runs were for 7 cuts of its faces together."]}}